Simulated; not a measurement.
{"title": "Diffusion of Cu through Os, by vacancies", "series": ["Cu in elemental metals, on the host's site", "Guests in Os, on the host's site"], "method": "Plane-wave PAW DFT in our DFT code, in a neutral periodic cell of the ideal crystal, of fixed size, at 0 K, with no zero-point energy or spin–orbit coupling. The learned potential PET-OMat-S 1.0 proposed starting structures, and gives none of the values. r²SCAN relaxed them with quicker settings: a 3×3×2 k-mesh, a smearing of 0.2 eV, coarser grids, larger cores for a host's late metals, and plane waves that fade out around 390 eV. r²SCAN's energies are single points at those structures, on a 6×6×5 mesh (interpolated from a coarser one) with that cutoff at 570 eV and a search for lower electronic and magnetic states, and are extrapolated from a smearing of 0.1 eV to none. PBEsol, RPBE and optB86b-vdW gave single points on the coarse mesh, with spin only where r²SCAN has moments and with those structures stretched to each one's own lattice, and take r²SCAN's correction for the mesh.", "search": "The potential found 7 forms and tried 28 paths between them. r²SCAN then made 8 relaxations, screened the saddles that could matter by single points, and made 8 climbing-image elastic bands, from bent starts. No saddle's vibrations were calculated. The search allows one vacancy, within 4.9 Å of the guest, and at most one host atom on a wrong site, so it leaves out clusters of vacancies. This is diffusion through the perfect lattice, while in a real film grain boundaries are often much faster.", "definitions": "The migration barrier is the highest saddle of the lowest path found on which the guest can travel without end, over the defect's lowest form. The pair has to travel as a whole, so the vacancy must also get round the guest, or leave it and come back. A binding energy is positive where the two attract. The activation energies are the highest saddle over the lone guest on its site, with and without the cost of making the vacancy, and hold at low temperature while few guests are paired. But where a vacancy costs less than the binding energy, most guests on these sites are paired in equilibrium, so the one with equilibrium vacancies counts from the pair, and equals the migration barrier. Clusters aren't allowed for. A guest that prefers another sort of site has to pay that difference too. A removed host atom joins the host. A relaxation volume is by how much the defect would swell the crystal at a fixed shape (which the bulk modulus also assumes), and directions are on the conventional cell's three axes.", "known_errors": "Against measurements, the main method's activation energies were 7% off on average (0.23 eV, and at worst 32% too low, for Pt in Pt) for self-diffusion in 9 metals, and 6% off on average (0.22 eV, and at worst 17% too high, for Al in Zr) for 14 solutes in Ni, W, Ti and Zr. Differences between guests in one host were off by 0.28 eV, which is 74% of their mean size, and 10 of the 11 over 0.3 eV had the right sign. That misses our mark for the differences. The barrier wasn't checked apart from the other terms. In tests, a final mesh 1.6 times as dense moved 9 barriers by 0.01 eV on average (0.4% of their size, and 0.03 eV at most), and 21 vacancies' formation energies by 0.03 eV on average (1.4% of their size, and 0.13 eV at most). Cells of twice the size moved 14 barriers by 0.09 eV on average (3.0% of their size, and 0.39 eV at most), and 12 vacancies' formation energies by 0.07 eV on average (2.3% of their size, and 0.29 eV at most). VASP in our DFT code's place moved 7 barriers by 0.01 eV on average (0.3% of their size, and 0.02 eV at most), and 4 vacancies' formation energies by 0.01 eV on average (0.3% of their size, and 0.02 eV at most). The search can miss a lower path or form. Of 53 routes that a test searched again, twice as hard and with other potentials, 4 ended with a saddle or a resting form over 0.1 eV lower, and 2 with one that much higher, by up to 23% of the barrier. Binding energies are less sure in proportion. The denser mesh moved 7 of them by 0.03 eV on average (9% of their size, and 0.06 eV at most), and the larger cells moved 10 by 0.04 eV (10%, and 0.14 eV at most).", "host": {"name": "Os", "structure": "hexagonal close-packed", "space_group": "P6_3/mmc (194)", "r²SCAN lattice constants, Å": [2.738, 2.738, 4.318], "r²SCAN bulk modulus, GPa": 427, "supercell": "96 sites, at least 10.95 Å from their images"}, "values": {"migration barrier, eV": {"r²SCAN": 2.86, "PBEsol": 2.9, "RPBE": 2.71, "optB86b-vdW": 2.75}, "vacancy's formation energy, eV": {"r²SCAN": 3.27, "PBEsol": 3.48, "RPBE": 3.08, "optB86b-vdW": 3.31}, "activation energy with equilibrium vacancies, eV": {"r²SCAN": 5.8, "PBEsol": 6.04, "RPBE": 5.47, "optB86b-vdW": 5.75}, "binding energy of the lowest pair, eV": {"r²SCAN": 0.34, "PBEsol": 0.34, "RPBE": 0.32, "optB86b-vdW": 0.32}, "activation energy at a fixed concentration of vacancies, eV": {"r²SCAN": 2.52, "PBEsol": 2.56, "RPBE": 2.39, "optB86b-vdW": 2.44}, "r²SCAN binding energy of a pair 4.71 Å apart, partly with the quicker settings, eV": 0.05, "the path's highest hop that moves the guest": {"in which": "the guest moves 2.67 Å", "its top over the lowest pair, eV": {"r²SCAN": 1.24, "PBEsol": 1.3, "RPBE": 1.18, "optB86b-vdW": 1.23}}, "directions": "That barrier is for travel within the (0 0 1) plane or any equivalent. A vacancy that goes further than 4.9 Å from the guest wasn't tried, and might open more directions at that barrier.", "migration barrier in all three dimensions (an upper bound), eV": {"r²SCAN": 2.98, "PBEsol": 3.03, "RPBE": 2.83, "optB86b-vdW": 2.87}, "agreement": "r²SCAN, PBEsol, RPBE and optB86b-vdW put the migration barrier from 2.71 to 2.90 eV, a spread of 7% of r²SCAN's value."}, "rates": {"about": "Each is log₁₀ of a rate in s⁻¹, as ν exp(−E/kT) with that functional's energy. ν is 3.1 THz, the frequency in a sine-shaped well of the limiting hop's r²SCAN height, length and mass. That leaves out the entropy and the number of equivalent hops, which can add two or more decades, and an error of 0.1 eV is 0.75 decades at 400 °C.", "one pair's passages over the highest saddle": {"100 °C": {"r²SCAN": -26.1, "PBEsol": -26.6, "RPBE": -24.1, "optB86b-vdW": -24.7}, "400 °C": {"r²SCAN": -8.9, "PBEsol": -9.2, "RPBE": -7.8, "optB86b-vdW": -8.1}, "800 °C": {"r²SCAN": -0.9, "PBEsol": -1.1, "RPBE": -0.2, "optB86b-vdW": -0.4}}, "one guest atom's, with equilibrium vacancies": {"100 °C": {"r²SCAN": -65.8, "PBEsol": -69.1, "RPBE": -61.3, "optB86b-vdW": -65.1}, "400 °C": {"r²SCAN": -30.9, "PBEsol": -32.7, "RPBE": -28.4, "optB86b-vdW": -30.5}, "800 °C": {"r²SCAN": -14.7, "PBEsol": -15.9, "RPBE": -13.2, "optB86b-vdW": -14.5}}}, "the lowest form, in r²SCAN": {"form": "The guest is on a site of Os, 0.03 Å from its centre. Empty site: Os (2.6 Å from the guest).", "guest's nearest atoms' distances, Å": {"Os": [2.65, 2.65, 2.7, 2.7, 2.7, 2.71, 2.71, 2.73, 2.73, 2.76, 2.76]}, "guest's Bader charge, e": 0.19, "guest's Bader volume, Å³": 10.8, "guest's moment, μB": 0.0, "relaxation volume, Å³": -5.5, "atoms around the guest (x y z from it, Å)": "Os -0.01 1.56 2.15; Os -1.36 -0.77 2.15; Os 1.34 -0.78 -2.21; Os 1.37 -2.33 -0.02; Os 2.70 -0.03 -0.02; Os -0.02 1.58 -2.20; Os -1.38 -0.77 -2.20; Os 1.35 2.37 0.00; Os -1.38 -2.36 0.00; Os -2.76 0.01 -0.03; Os -1.39 2.38 -0.03"}, "the highest saddle, in r²SCAN": {"on a hop in which": "an atom of Os moves 2.74 Å", "that atom's nearest atoms' distances, Å": {"Cu": [2.41], "Os": [2.49, 2.49, 2.58, 2.79, 2.79, 2.79, 2.79]}, "guest's nearest atoms' distances, Å": {"Os": [2.41, 2.55, 2.56, 2.56, 2.56, 2.73, 2.73, 2.73, 2.73, 2.77, 2.77]}, "guest's Bader charge, e": 0.13, "guest's Bader volume, Å³": 9.7, "guest's moment, μB": 0.01, "relaxation volume, Å³": -3.4, "atoms around the guest (x y z from it, Å)": "Os 2.08 1.20 0.00; Os -1.14 -0.66 -2.19; Os -1.14 -0.66 2.19; Os -1.16 -2.29 0.00; Os -2.56 0.14 0.00; Os 1.64 -0.57 -2.10; Os 0.33 1.71 -2.10; Os 1.64 -0.57 2.11; Os 0.33 1.71 2.11; Os 1.63 -2.24 0.00; Os -1.13 2.53 0.00"}, "path": {"about": "Energies here are r²SCAN's with the quicker settings, over form A, which is the lowest with the final ones. These hops can be repeated without end, and each round advances the guest by 2.37 Å along [2 1 0] on average.", "forms": {"A": {"energy, eV": 0.0, "form": "The guest is on a site of Os, 0.03 Å from its centre. Empty site: Os (2.6 Å from the guest)."}, "B": {"energy, eV": 0.08, "form": "The guest is on a site of Os, 0.04 Å from its centre. Empty site: Os (2.7 Å from the guest)."}}, "hops": [{"from": "B", "to": "B", "in which": "an atom of Os moves 2.74 Å", "top, eV": 2.92}, {"from": "B", "to": "B", "in which": "an atom of Os moves 2.74 Å", "top, eV": 2.89}, {"from": "B", "to": "B", "in which": "the guest moves 2.67 Å", "top, eV": 1.26}]}, "run_times": ["r²SCAN relaxation of the perfect supercell, in our DFT code (96 atoms): 90 s on 16 vCPUs (AMD EPYC).", "r²SCAN single points at the full cutoff, on the fine mesh with a search for lower electronic states, and on the coarse mesh, in our DFT code, 3 runs (95 to 96 atoms): 1,422 to 2,267 s each on 16 vCPUs (AMD EPYC).", "single points in PBEsol, RPBE, optB86b-vdW, in our DFT code, 3 runs (95 to 96 atoms): 238 to 389 s each on 8 vCPUs (AMD EPYC).", "relaxations of a reference crystal or molecule in each functional, in our DFT code, 4 runs (1 to 2 atoms): 6 to 20 s each on 8 vCPUs (AMD EPYC).", "a search for forms and paths with the learned potential PET-OMat-S 1.0, which only proposes structures (95 atoms): 211 s on 8 vCPUs (AMD EPYC).", "a stretch of the search for the lowest path, which is many r²SCAN relaxations and elastic bands, in our DFT code, 2 runs (95 atoms): 1,219 to 2,885 s each on 16 vCPUs (AMD EPYC).", "r²SCAN single points at the full cutoff, on the fine mesh with a search for lower electronic states, and on the coarse mesh, in our DFT code, 7 runs (95 atoms): 750 to 1,240 s each on 32 vCPUs (AMD EPYC, Intel Xeon).", "single points in PBEsol, RPBE, optB86b-vdW, in our DFT code (95 atoms): 4,859 s on 16 vCPUs (AMD EPYC).", "a search for single sites' forms with the learned potential PET-OMat-S 1.0, which only proposes structures, 2 runs (95 to 96 atoms): 33 to 122 s each on 4 vCPUs (AMD EPYC, Intel Xeon).", "r²SCAN relaxations of one site, in our DFT code, 2 runs (95 to 96 atoms): 135 to 165 s each on 8 vCPUs (AMD EPYC)."]}